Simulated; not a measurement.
{"formula": "Ca2RhIn6", "space_group": "P-3m1", "property": "orbital make-up of the electronic states", "method": {"name": "r²SCAN, with Löwdin's projections of the states", "program": "our DFT code", "known_error": "In our tests on 61 crystals, our DFT code and VASP agreed within 0.05 eV on a centre and 1 point on a share nine times in ten, but another choice of orbitals often changes a share by 10 to 60% of itself, and typically moves a centre by 0.1 eV, or by 0.3 for an early metal's d and 0.7 for a metal's p."}, "notes": ["Our DFT code projects the states on free atoms' orbitals, made orthogonal by Löwdin's method, and our own script averages over energy, so counts and shares are approximate.", "A shell's centre is the mean energy of the middle 80% of its filled states, over all its element's atoms, and its marks are the means around their 10% and 90% points. Its count includes its share of the bonds, so a formally empty shell has one too.", "Energies are from the Fermi level, and states are counted down to −12 eV, or −17 for In 5s and In 5p. A shell may have gaps between its marks, so its centre is a mean and needn't be a level. Weight in a distant band can pull a mark far out, and the centre too.", "Densities of states are of both spins, and are converged to about 5%, except beside narrow peaks and in dips. Those at the Fermi level are averaged over about 0.1 eV, so beside a steep edge they take in its tail.", "The rest of the states lies in shells that aren't named, such as most elements' outer s, or in no orbital, as between the atoms. Most metals' empty p shells aren't projected on, so their neighbours' counts and shares take in part of that weight.", "The empty d shell of Ca is projected on for the shares, and not for the counts.", "The d shell of Ca is wide enough to take in part of the neighbours' states, so its weight at the Fermi level can be too high.", "These states are calculated without spin–orbit coupling, which would split In 5p."], "structure": {"cell": {"a": 6.355, "c": 6.294}, "sites": [["Ca", "2d", "1/3", "2/3", 0.1477], ["Rh", "1a", 0, 0, 0], ["In", "6i", 0.1713, 0.8287, 0.6907]], "relaxed_in": "r²SCAN", "starting_structure": "a calculated one from the Alexandria database"}, "values": {"filled_shells": {"Rh 4d": {"electrons_per_atom": 8.5, "centre_eV": -2.16, "lower_mark_eV": -3.6, "upper_mark_eV": -0.9}, "In 5s": {"electrons_per_atom": 1.2, "centre_eV": -5.53, "lower_mark_eV": -8.6, "upper_mark_eV": -1.9}, "In 5p": {"electrons_per_atom": 2.2, "centre_eV": -2.9, "lower_mark_eV": -7.0, "upper_mark_eV": -0.5}}, "states_at_the_fermi_level_per_eV_per_atom": 0.52, "mean_states_per_eV_per_atom_in_ranges_from_the_fermi_level": {"−1.5 to 0 eV": 0.51, "−0.3 to 0 eV": 0.46, "0 to 0.3 eV": 0.5, "0 to 1.5 eV": 0.42}, "shares_at_the_fermi_level_percent": {"In 5p": 49, "Rh 4d": 18, "Ca 3d": 17, "In 5s": 11, "the rest": 4}, "states_at_the_fermi_level_per_eV_per_atom_of_its_element": {"Ca 3d": 0.4, "Rh 4d": 0.86, "In 5s": 0.085, "In 5p": 0.38}}, "ground_state": {"method": "r²SCAN", "program": "our DFT code", "energy_above_hull_meV_per_atom": 102, "magnetic_order": "none"}, "notes_on_the_results": {"notes": ["Within 1.5 eV of the Fermi level the density of states, per eV and atom and averaged over about 0.1 eV, is highest (0.63) at −0.75 eV. Within 1.5 eV of the Fermi level it is lowest (0.28) at +1.20 eV."]}, "run_times": {"this_property": ["Our DFT code, r²SCAN single point with density of states, 2 runs (9 atoms, 294 k-points, 1,584-point k-mesh for the density of states): 18 s each on 16 vCPUs (AMD EPYC).", "Of these, the runs added for the analysis of the shells (methods run: r²SCAN) used 4.8 vCPU-minutes.", "Of these, the runs added for the analysis of the Fermi level (methods run: r²SCAN) used 4.8 vCPU-minutes.", "A calculation may also rest on runs that weren't added for it."]}}